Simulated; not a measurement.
{"material": "amorphous Sr₀.₆La₀.₄O₀.₈₇N₀.₂₂ on GaN", "family": "amorphous insulators on GaN and silicon carbide", "design": {"channel": "GaN", "host": "Sr", "guest": "La", "share": 0.4, "nitrogen": 0.2}, "what": "one cell of amorphous Sr₀.₆La₀.₄O₀.₈₇N₀.₂₂", "formula": "La18Sr27N10O39", "method": "Quenched from the melt with the learned potential PET-MAD, which also gave the vibrations, and relaxed with its cell in r²SCAN (our DFT code). The gap with vibrations is from one snapshot, so its difference from the gap at rest is noisy. A gap is at Γ. It passes over one filled level for every 20 anions, and up to as many empty ones that are spread over fewer than ten atoms. The optical permittivity is from r²SCAN in VASP.", "check_against_measurements": {"summary": "Barriers for holes were compared with 18 photoemission values from three groups, mostly of simple oxides on GaN. A change of insulator within one group's values was 0.63 eV off, against 1.03 eV for predicting no change, but among the metal oxides alone it was hardly better than predicting no change. Barriers for electrons failed the same check (1.6 eV off, no better than no change), and oxynitrides, the interface's own dipole and the other properties are unchecked.", "properties": {"barrier for holes": {"bar": "missed, with an error in a change of 0.63 eV, where 0.5 was allowed and predicting no change gives 1.03", "least_change_taken_as_resolved": "0.65 eV"}}, "failed": {"barrier for electrons": "an error in a change of 1.63 eV, against a bar of 0.50 and 1.60 for predicting no change"}}, "known_limit": "Against 12 measured cases on GaN and SiC, ten of this method's conduction edges were within about 0.8 eV, as often high as low. MgO's was about 3 eV too low, and that of an oxide of Al and Ti 1.5 eV too high. So a change in the barrier for electrons between insulators was no better than predicting none.", "caveats": ["By our own rule, a cell is partly crystallised if its cations' strongest Bragg peak is over half a perfect crystal's. Glassy ones have 0.15 to 0.4 of it, and some lie between.", "The hybrid's gaps of these glasses can miss those of real films by about 2 eV either way. Silica's is 9.9 eV against a measured 8.9 (Afanas'ev and Stesmans, 2000), and MgO's barriers on GaN are 2.3 eV for holes and 0.1 for electrons, against a measured 1.2 and 2.8 (Supardan and colleagues, 2019)."], "quench_ps": 13.8, "partly_crystallised": false, "density_g_cm3": 4.939, "optical_permittivity_zz": 4.226, "gap_ev": {"r2scan": 1.324, "hse06": 1.955, "dielectric_dependent_pbe0": 2.574, "dielectric_dependent_pbe0_with_vibrations": 2.551}, "cations": {"La": {"anions_around": 5.333, "median_bond_angstrom": 2.462}, "Sr": {"anions_around": 5.074, "median_bond_angstrom": 2.528}}, "largest_force_left_ev_angstrom": 0.236, "structure_from_learned_potential": {"lattice_angstrom": [[12.624, 0.0, 0.0], [0.0, 12.624, 0.0], [0.0, 0.0, 12.624]], "sites_fractional": [["N", 0.4731, 0.1751, 0.2889], ["Sr", 0.4191, 0.5384, 0.3599], ["Sr", 0.0409, 0.577, 0.3188], ["O", 0.4242, 0.3957, 0.4995], ["La", 0.1294, 0.1538, 0.8746], ["Sr", 0.4686, 0.4211, 0.1427], ["N", 0.4911, 0.0033, 0.9769], ["N", 0.5299, 0.1526, 0.5395], ["O", 0.985, 0.9811, 0.5603], ["Sr", 0.1677, 0.027, 0.5973], ["La", 0.0339, 0.8595, 0.4166], ["O", 0.7345, 0.0533, 0.8434], ["Sr", 0.8427, 0.4263, 0.6862], ["O", 0.9703, 0.0948, 0.9718], ["Sr", 0.1697, 0.3651, 0.1061], ["La", 0.7518, 0.3456, 0.2024], ["La", 0.9348, 0.5261, 0.05], ["N", 0.9373, 0.6904, 0.4439], ["La", 0.3578, 0.3349, 0.889], ["N", 0.9349, 0.5518, 0.8537], ["Sr", 0.4848, 0.7645, 0.6056], ["La", 0.1035, 0.2968, 0.6109], ["O", 0.6956, 0.5476, 0.7374], ["O", 0.523, 0.2555, 0.7998], ["O", 0.1454, 0.7397, 0.2933], ["Sr", 0.6386, 0.6589, 0.0768], ["O", 0.6293, 0.6625, 0.4876], ["O", 0.4746, 0.2726, 0.0283], ["Sr", 0.2443, 0.6467, 0.1385], ["O", 0.4647, 0.8957, 0.4624], ["La", 0.8047, 0.6801, 0.8087], ["N", 0.1063, 0.4772, 0.6482], ["N", 0.3556, 0.6575, 0.5098], ["O", 0.7091, 0.7085, 0.2353], ["N", 0.2044, 0.9357, 0.4331], ["O", 0.4521, 0.7947, 0.7919], ["O", 0.2624, 0.1795, 0.5227], ["O", 0.8996, 0.7839, 0.6906], ["Sr", 0.5728, 0.7769, 0.3454], ["Sr", 0.838, 0.9477, 0.9723], ["La", 0.8728, 0.2462, 0.9151], ["La", 0.666, 0.207, 0.6704], ["O", 0.9958, 0.2805, 0.7685], ["Sr", 0.1636, 0.0008, 0.2444], ["O", 0.7845, 0.0894, 0.59], ["Sr", 0.905, 0.1288, 0.4406], ["O", 0.2497, 0.2234, 0.9893], ["La", 0.6023, 0.889, 0.8467], ["Sr", 0.2288, 0.2914, 0.3657], ["O", 0.9748, 0.9894, 0.2944], ["O", 0.2948, 0.4467, 0.2385], ["O", 0.2346, 0.2815, 0.7611], ["Sr", 0.3047, 0.5089, 0.6145], ["O", 0.2534, 0.4788, 0.9419], ["O", 0.2059, 0.1838, 0.2164], ["Sr", 0.5741, 0.5097, 0.5889], ["La", 0.09, 0.4499, 0.835], ["O", 0.4466, 0.4821, 0.753], ["N", 0.6106, 0.4334, 0.2799], ["O", 0.0828, 0.5486, 0.1281], ["La", 0.8601, 0.9687, 0.6944], ["O", 0.6904, 0.3583, 0.5706], ["O", 0.7785, 0.1966, 0.3025], ["O", 0.0419, 0.2668, 0.4491], ["Sr", 0.3246, 0.9102, 0.8764], ["La", 0.5966, 0.155, 0.9485], ["Sr", 0.8291, 0.8514, 0.2472], ["O", 0.9965, 0.3588, 0.004], ["Sr", 0.7788, 0.7692, 0.5305], ["O", 0.4206, 0.7051, 0.2408], ["O", 0.1881, 0.0135, 0.7905], ["Sr", 0.0308, 0.6587, 0.6191], ["Sr", 0.4323, 0.8561, 0.1141], ["N", 0.7214, 0.7794, 0.9431], ["La", 0.5632, 0.2906, 0.4118], ["O", 0.747, 0.2357, 0.0519], ["Sr", 0.9126, 0.1213, 0.1652], ["O", 0.3496, 0.9748, 0.2286], ["O", 0.7452, 0.3205, 0.8082], ["O", 0.8707, 0.4872, 0.2223], ["O", 0.7842, 0.993, 0.1354], ["Sr", 0.6276, 0.9872, 0.5269], ["La", 0.6009, 0.4353, 0.8476], ["Sr", 0.6522, 0.0644, 0.249], ["La", 0.372, 0.1419, 0.1329], ["O", 0.6867, 0.875, 0.6739], ["La", 0.3844, 0.0599, 0.4159], ["Sr", 0.3876, 0.6283, 0.8874], ["O", 0.5269, 0.5297, 0.988], ["O", 0.7079, 0.9164, 0.3725], ["Sr", 0.3948, 0.2514, 0.6367], ["La", 0.3053, 0.7874, 0.3847], ["O", 0.3141, 0.7653, 0.003], ["Sr", 0.7518, 0.5703, 0.3521]]}, "structure_after_r2scan": {"lattice_angstrom": [[12.414, -0.008, 0.535], [-0.008, 12.145, 0.582], [0.535, 0.582, 12.606]], "sites_fractional": [["N", 0.4634, 0.1868, 0.2927], ["Sr", 0.4332, 0.574, 0.3504], ["Sr", 0.0869, 0.5322, 0.3442], ["O", 0.4264, 0.3963, 0.4969], ["La", 0.1255, 0.1558, 0.8718], ["Sr", 0.4256, 0.4661, 0.1112], ["N", 0.5091, 0.9637, 0.9695], ["N", 0.5321, 0.1343, 0.5405], ["O", 0.0145, 0.1131, 0.6092], ["Sr", 0.1555, 0.9776, 0.6273], ["La", 0.9381, 0.9035, 0.4842], ["O", 0.7049, 0.0511, 0.817], ["Sr", 0.8744, 0.4419, 0.6637], ["O", 0.9444, 0.0714, 0.9072], ["Sr", 0.1497, 0.3531, 0.1068], ["La", 0.6308, 0.293, 0.1595], ["La", 0.8939, 0.4992, 0.0713], ["N", 0.9414, 0.7086, 0.4593], ["La", 0.3682, 0.3438, 0.8774], ["N", 0.911, 0.525, 0.8794], ["Sr", 0.4484, 0.7464, 0.5661], ["La", 0.1038, 0.283, 0.6045], ["O", 0.7402, 0.5775, 0.7052], ["O", 0.497, 0.2228, 0.7903], ["O", 0.1226, 0.7283, 0.2446], ["Sr", 0.6469, 0.6421, 0.1], ["O", 0.6021, 0.6291, 0.4663], ["O", 0.4736, 0.2804, 0.0362], ["Sr", 0.1961, 0.6346, 0.0999], ["O", 0.5158, 0.8952, 0.4394], ["La", 0.8719, 0.7132, 0.7963], ["N", 0.0861, 0.492, 0.6519], ["N", 0.2915, 0.6738, 0.4904], ["O", 0.7995, 0.6266, 0.2099], ["N", 0.1318, 0.9212, 0.4499], ["O", 0.4715, 0.8124, 0.7442], ["O", 0.2503, 0.1691, 0.5116], ["O", 0.9969, 0.855, 0.6867], ["Sr", 0.6356, 0.7869, 0.3265], ["Sr", 0.7989, 0.9522, 0.0144], ["La", 0.8532, 0.2581, 0.9206], ["La", 0.6596, 0.2042, 0.6723], ["O", 0.9986, 0.2896, 0.7806], ["Sr", 0.1117, 0.12, 0.3841], ["O", 0.7835, 0.0901, 0.5886], ["Sr", 0.8683, 0.2285, 0.4522], ["O", 0.2413, 0.2121, 0.9893], ["La", 0.6242, 0.858, 0.8422], ["Sr", 0.3007, 0.3215, 0.3625], ["O", 0.9275, 0.0764, 0.3523], ["O", 0.2787, 0.4961, 0.2483], ["O", 0.2363, 0.31, 0.7535], ["Sr", 0.2961, 0.4906, 0.6124], ["O", 0.272, 0.4829, 0.9726], ["O", 0.2164, 0.2198, 0.2361], ["Sr", 0.579, 0.4812, 0.6122], ["La", 0.0833, 0.4534, 0.8262], ["O", 0.4284, 0.5009, 0.7416], ["N", 0.5758, 0.4462, 0.2473], ["O", 0.0418, 0.5111, 0.1587], ["La", 0.8822, 0.0142, 0.7277], ["O", 0.719, 0.3572, 0.5346], ["O", 0.7497, 0.2429, 0.2986], ["O", 0.0507, 0.3306, 0.4368], ["Sr", 0.3529, 0.9232, 0.86], ["La", 0.5808, 0.1345, 0.941], ["Sr", 0.9269, 0.7631, 0.2557], ["O", 0.9746, 0.3052, 0.0446], ["Sr", 0.7583, 0.7073, 0.5508], ["O", 0.511, 0.7168, 0.215], ["O", 0.2373, 0.053, 0.7717], ["Sr", 0.0927, 0.6924, 0.5776], ["Sr", 0.4129, 0.8461, 0.1159], ["N", 0.7583, 0.7627, 0.933], ["La", 0.5649, 0.2848, 0.4156], ["O", 0.7383, 0.1461, 0.0542], ["Sr", 0.9057, 0.1401, 0.1685], ["O", 0.3385, 0.97, 0.2494], ["O", 0.7344, 0.3302, 0.7895], ["O", 0.7423, 0.3979, 0.0255], ["O", 0.8238, 0.9351, 0.1941], ["Sr", 0.6335, 0.9556, 0.576], ["La", 0.6839, 0.4942, 0.8739], ["Sr", 0.7278, 0.0369, 0.3234], ["La", 0.3519, 0.1399, 0.145], ["O", 0.7591, 0.8465, 0.694], ["La", 0.4019, 0.0426, 0.4137], ["Sr", 0.3947, 0.6397, 0.867], ["O", 0.5367, 0.5688, 0.9668], ["O", 0.7529, 0.8808, 0.4407], ["Sr", 0.3688, 0.1869, 0.6561], ["La", 0.2326, 0.8127, 0.3493], ["O", 0.3086, 0.7675, 0.9863], ["Sr", 0.7262, 0.4995, 0.3481]]}, "run_times": ["r²SCAN and HSE06 on the channel's crystal in our DFT code (4 atoms): 11 s on 16 vCPUs (Intel Xeon).", "melt, quench and vibrations of the glass with PET-MAD, 6 runs (94 atoms): 2,348 to 2,632 s each on 4 vCPUs (AMD EPYC).", "r²SCAN relaxation of the glass in our DFT code, 6 runs (94 atoms): 159 to 2,312 s each on 16 vCPUs (AMD EPYC, Intel Xeon).", "levels of the glass in our DFT code, once with HSE06 and twice with dielectric-dependent PBE0, 6 runs (94 atoms): 285 to 1,768 s each on 16 vCPUs (AMD EPYC, Intel Xeon).", "melt and quench of the insulator on the channel with PET-MAD, 10 runs (281 atoms): 845 to 4,415 s each on 16 vCPUs (AMD EPYC, Intel Xeon).", "r²SCAN relaxation of the stack in our DFT code, 10 runs (371 atoms): 680 to 1,372 s each on 16 vCPUs (AMD EPYC, Intel Xeon)."]}